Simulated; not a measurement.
{"formula": "Tm2O3", "space_group": "Ia-3", "property": "refractive index and optical absorption", "method": {"name": "r²SCAN by independent particles, moved to HSE06's gap, without excitons, local fields, phonons or spin–orbit coupling", "program": "our DFT code"}, "notes": ["The 4f electrons of Tm are held in the core, so every transition from or to them is missing, and the real crystal can absorb light below these onsets.", "The remaining notes are on the crystal's structure and ground state.", "Tm is calculated as trivalent, with its 4f electrons held in the core, so their moment and levels are left out. Its PAW file is pslibrary's, regenerated with an added f projector that was set by agreement with VASP.", "Tm's empty 4f level may really lie below the conduction band, and narrow the gap.", "The gap in r²SCAN is usually too narrow, unless a real 4f level lies inside it."], "caution": "The crystal's structure or ground state is in some doubt; see the notes after the results.", "values": {"refractive_index_at_long_wavelengths": 1.88, "electronic_permittivity": 3.53, "refractive_index_at_589_nm": 1.91, "abbe_number": 48, "onset_of_direct_absorption_at_1_per_μm_eV": 5.67, "onset_above_band_gap_eV": 0.04, "onset_of_direct_absorption_at_10_per_μm_eV": 6.65, "direct_absorption_at_589_nm_per_μm": 0, "efficiency_of_an_ideal_solar_cell_0.5_μm_thick_by_direct_absorption_percent": 0.0}, "measured": ["Measured: refractive index 1.95.", "Measured: refractive index 1.951 (C, at 589 nm)."], "structure": {"cell": {"a": 10.385}, "sites": [["Tm", "8a", 0, 0, 0], ["Tm", "24d", 0.2833, 0, 0.25], ["O", "48e", 0.0979, 0.1412, 0.6299]], "relaxed_in": "r²SCAN", "starting_structure": "a measured one from the Crystallography Open Database"}, "ground_state": {"method": "r²SCAN", "program": "our DFT code", "energy_above_hull_meV_per_atom": 0, "magnetic_order_without_4f_moments": "none"}, "notes_on_the_results": {"notes": ["Every transition is moved up by 1.00 eV, which makes the least direct gap 5.65 eV, as in HSE06. That is also its band gap, to within 0.02 eV.", "The transition across r²SCAN's least direct gap, at Γ, is allowed: its Kane energy 2|p|²/m is 3.70 eV, as a mean over polarisations. That is summed over the 3 transitions within about 0.03 eV of the lowest.", "Up to 13 eV, the mean ε₂, smoothed by 0.1 eV, has peaks of 4.8 at 9.4 eV and 4.5 at 11.6 eV.", "The onsets share the error of HSE06's gap. In our tests on crystals other than halides to which it gave 4 to 6 eV, HSE06 missed 14 measured band gaps by 0.4 eV on average, nearly always too narrow, and 28 edges of absorption by as much, either way.", "The remaining notes are on the crystal's structure and ground state.", "Learned potentials relaxed some other structures of this formula and put them higher, and DFT didn't calculate them, so one may still be lower."], "on_the_method": {"known_error": "We have no test with 4f electrons held in the core, and in our tests on 54 other crystals with direct gaps over 1.2 eV, it missed the refractive index measured below the gap by 3% on average."}}, "run_times": {"this_property": ["Our DFT code, HSE06 single point with band energies (40 atoms, 3×3×3 k-mesh, bands at 4 k-points): 7.5 min on 32 vCPUs (AMD EPYC).", "Our DFT code, r²SCAN single point with independent-particle optics (40 atoms, 32 k-points, 200 empty bands, k·p interpolation between the k-points): 4.0 min on 16 vCPUs (AMD EPYC).", "Our DFT code, r²SCAN single point with independent-particle optics (40 atoms, 32 k-points, 1 k-point for the optics, 155 empty bands): 39 s on 4 vCPUs (AMD EPYC).", "Together these used 5.1 vCPU-hours."]}}